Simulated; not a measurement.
{"formula": "Cs3CaNp3S8", "space_group": "R-3m", "property": "band gap", "method": {"name": "HSE06, without phonons or spin–orbit coupling", "program": "dft", "known_error": "We have no test on such magnets, and in our tests on four magnetic dioxides of actinides HSE06 missed the measured gap by 0.3 eV on average."}, "notes": ["The least direct gap is taken within one spin.", "HSE06's band edges were sought on its k-mesh, at points where the ground state's bands lie at or near their edges, and where its own levels pointed to a narrower gap. So a place that symmetry doesn't fix is usually taken from those bands, and is only rough.", "HSE06 with spin–orbit coupling isn't set up here for magnets.", "Spin–orbit coupling, which is left out, splits a partly filled f shell, and may change this gap markedly.", "Coordinates of k are in the reciprocal axes of the conventional cell.", "The remaining notes are on the crystal's structure and ground state.", "A partly filled 5f shell has several states in r²SCAN, and a calculation can end in one that is up to 0.1 eV per atom above the lowest, with another gap and another ranking of the magnetic orders.", "The ground state's moments on neptunium are the spins alone, without the orbital moments that spin–orbit coupling brings. The real moments on neptunium, and their order, may be quite different, or they may vanish.", "The ground state's two gaps alone don't show whether spin–orbit coupling has inverted the bands.", "r²SCAN+rVV10 can give a metal moments that are too large, or that the real one lacks, and can choose the wrong order."], "caution": "Some of these results are doubtful; see the notes after them.", "structure": {"cell": {"a": 8.162, "c": 24.197}, "sites": [["Cs", "9d", 0.5, 0, 0.5], ["Ca", "3a", 0, 0, 0], ["Np", "9e", 0.5, 0, 0], ["S", "6c", 0, 0, 0.2723], ["S", "18h", 0.1605, 0.8395, 0.6069]], "relaxed_in": "r²SCAN+rVV10", "starting_structure": "a calculated one from the Alexandria database"}, "values": {"band_gap_eV": 0.74, "gap_type": "indirect", "valence_top_at": "Γ", "conduction_bottom_at": "near k = (0, 0.47, 0.33)", "least_direct_gap_eV": 0.88, "least_direct_gap_at": "near k = (0, 0.47, 0.33)", "band_gap_with_spin_orbit_eV": null}, "ground_state": {"method": "r²SCAN+rVV10", "program": "dft", "energy_above_hull_meV_per_atom": 15, "band_gap_eV": 0.0, "band_gap_with_spin_orbit_eV": 0.08, "magnetic_order": "ferromagnetic", "kind_of_order_is_decided_in_this_method": false}, "notes_on_the_results": {"notes": ["Both edges belong to the majority spin.", "HSE06's state is the lower of two that were found with the d or f orbitals filled differently, by 9 meV per atom.", "The structure was relaxed as a metal's, since r²SCAN+rVV10 leaves it no gap.", "The remaining notes are on the crystal's structure and ground state.", "The magnetic order is undecided, since the lowest states are too close to rank with confidence.", "The ground state's Fermi level lies about 0.2 eV above a gap of about 0.4 eV, with 1 electron between them for every 15 atoms. r²SCAN puts the filled 5f levels of neptunium too high and the empty ones too low, which can close a gap, and then makes its magnetic order unreliable."]}, "run_times": {"this_property": ["HSE06 single point with band energies (15 atoms, 50 k-points, bands at 6 k-points, spin-polarised): 16 min on 16 vCPUs (Intel Xeon).", "HSE06 single point with band energies, 2 runs (15 atoms, 50 k-points, spin-polarised): 23 min (bands at 18 k-points) and 31 min (bands at 6 k-points) on 32 vCPUs (Intel Xeon).", "PBEsol+U single point, 2 runs (15 atoms, 9 k-points, spin-polarised): 39 s to 2.9 min each on 4 vCPUs (Intel Xeon).", "PBEsol+U search for the lowest filling of the orbitals (15 atoms, 9 k-points, spin-polarised, light settings): 11 min on 4 vCPUs (Intel Xeon).", "Together these used 35 vCPU-hours."]}}